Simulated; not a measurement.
{"formula": "Ta4Nb3Fe", "space_group": "P4/mmm", "property": "magnetic ground state among collinear orders", "method": {"name": "r²SCAN", "program": "dft", "known_error": "On metals of V to Ni other than oxides and halides in our tests, it told rightly whether a magnet has a net moment or is an antiferromagnet in 82 of 96, made strong magnets' net moments 14% too large on average, and gave moments to 13 of 22 that have no magnetic order. Its competing phases and elements may have used any of our builds. Put on one zero, their energies agreed within 0.13 meV per atom in nine of ten, but about one magnetic run in fifty ended in another state."}, "notes": ["The moments are spins alone, and a site's is that within a sphere whose radius is about 0.4 of its atom's shortest bond.", "A label such as Ta2 counts that element's sites, in the structure's order.", "The values with spin–orbit coupling rest on a further run, with no atom moved and the spins started along c. All the others leave it out.", "Moments that are too large can reverse the polarisation's sign, as they do in iron.", "r²SCAN puts the magnetic metals Cr, Fe and Co too low in energy beside many of their compounds, so one that has been made can seem unstable, most of all where that element is among its competing phases.", "In our tests r²SCAN made most magnetic metals' net moments too large, a few by over half. A weak moment can be several times too large, and even a large one may not be real."], "caution": "Some of these results are doubtful; see the notes after them.", "structure": {"cell": {"a": 3.242, "c": 13.051}, "sites": [["Ta", "2g", 0, 0, 0.1307], ["Ta", "2g", 0, 0, 0.3864], ["Nb", "1c", 0.5, 0.5, 0], ["Nb", "2h", 0.5, 0.5, 0.2568], ["Fe", "1d", 0.5, 0.5, 0.5]], "relaxed_in": "r²SCAN", "starting_structure": "a calculated one from the Alexandria database"}, "values": {"magnetic_order": "ferromagnetic", "kind_of_order_is_decided_in_this_method": false, "net_moment_μB_per_formula_unit": 0.8, "magnetisation_T": 0.068, "site_moments_μB": {"Ta2": -0.27, "Fe": 1.89}, "spin_polarisation_at_fermi_level_percent": -1, "with_spin_orbit": {"sizes_of_spin_moments_μB": {"Ta": {"from": 0.0, "to": 0.27}, "Fe": 1.89}, "net_spin_moment_μB_per_formula_unit": 0.8}, "without_it_on_the_same_k_points": {"sizes_of_spin_moments_μB": {"Ta": {"from": 0.0, "to": 0.28}, "Fe": 1.87}, "net_spin_moment_μB_per_formula_unit": 0.73}, "list_of_orders": [{"order": "parallel spins", "energy_meV_per_magnetic_atom": 0}, {"order": "spins opposed in none of the Fe–Fe pairs at 3.24 Å, none at 4.58 Å and all at 13.07 Å", "energy_meV_per_magnetic_atom": 3.9}, {"order": "spins opposed in 1/4 of the Fe–Fe pairs at 3.24 Å, half at 4.58 Å and none at 13.07 Å", "energy_meV_per_magnetic_atom": 52}, {"order": "spins opposed in half of the Fe–Fe pairs at 3.24 Å, all at 4.58 Å and all at 13.07 Å", "energy_meV_per_magnetic_atom": 78}, {"order": "spins opposed in all of the Fe–Fe pairs at 3.24 Å, none at 4.58 Å and all at 13.07 Å", "energy_meV_per_magnetic_atom": 161}]}, "ground_state": {"method": "r²SCAN", "program": "dft", "energy_above_hull_meV_per_atom": 41}, "notes_on_the_results": {"notes": ["By their coarse meshes of k-points, the list's energies can be several meV off.", "The polarisation is averaged over about 0.1 eV, and is negative since it favours the minority spin.", "The magnetic order is undecided, since the lowest states are too close to rank with confidence. One of them has opposed spins and no net moment, and the values are for another. The opposed moments on Ta are too small to count in the order's name, and over 0.5 μB they would make it ferrimagnetic.", "This is the lowest state found from 13 collinear starts. The list's distances and energies, per Fe, are from rougher runs with fewer k-points, on the structure relaxed from parallel spins. With the full k-points, and relaxed only where that promised a gain, the best other state lies 0.7 meV per Fe higher. The list leaves out further states, from +79 up."]}}